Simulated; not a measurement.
{"formula": "Y2NiSn6", "space_group": "Cmmm", "property": "optical response and colour of a metal", "method": {"name": "r²SCAN", "program": "dft", "known_error": "In our tests on 21 metals, its reflectance near 633 nm missed the measured one by 4 percentage points in the median, but by 19 to 28 in copper, TiN and AuAl₂, and in an earlier test by 38 in VN."}, "notes": ["The spectrum is that of independent particles, without local fields or spin–orbit coupling. The free electrons' damping isn't calculated, but taken as 0.1 eV. The transitions between bands are smeared by 0.1 eV, and their lifetimes, which would smooth peaks and dips, are left out.", "A reflectance is a flat surface's at normal incidence, and the colour is that of its mirror reflection in daylight. They and ε are means over polarisations. The film is free-standing and has that mean ε, and the sunlight is AM1.5G. The sphere is far smaller than the wavelength, and a value for a range is a mean over photon energy. The dip is the lowest clear local minimum from 390 to 750 nm, and its place is only rough.", "The lowest plasmon is taken as the first energy at which ε₁ rises through zero with an ε₂ under 2, or under 5 if that zero is sharp. The strongest peak of energy loss can lie far higher. Over 8 eV ε₁ often grazes zero, so the plasmon can be many eV wide, and another zero could have counted. Its energy hasn't been tested against measurement."], "values": {"unscreened_plasma_energy_of_free_electrons_eV": 4.46, "least_unscreened_plasma_energy_over_polarisations_eV": 2.5, "polarisation_of_plasmon_and_onset": "along a", "lowest_plasmon_eV": 14.07, "interband_onset_eV": null, "reflectance_percent": {"450 nm": 54, "550 nm": 57, "633 nm": 61, "650 nm": 61}, "permittivity_at_633_nm": {"ε1": -4.2, "ε2": 24}, "dip_in_reflectance": {"wavelength_nm": 480, "reflectance_percent": 53}, "interband_ε2": {"0.5 eV": 53, "0.75 eV": 48, "1 eV": 34, "1.25 eV": 30, "1.5 eV": 31, "2 eV": 23, "3 eV": 18, "5 eV": 7.5}, "plasmonic_quality_−ε1/ε2_at_633_nm": 0.18, "colour_CIELAB": {"L*": 80, "a*": 2, "b*": 3, "C*": 4}, "sunlight_absorbed_by_an_opaque_piece_percent": 39, "daylight_through_a_10_nm_film_percent": 21, "width_of_hyperbolic_range_eV": 0.0, "absorption_of_a_small_sphere_in_water_um2_per_um3": {"400 to 700 nm": 13, "700 to 1350 nm": 4.3}, "mean_interband_ε2_from_800_to_2500_nm": 38}, "structure": {"cell": {"a": 4.33, "b": 22.901, "c": 4.396}, "sites": [["Y", "4i", 0, 0.1752, 0], ["Ni", "2c", 0.5, 0, 0.5], ["Sn", "4i", 0, 0.4323, 0], ["Sn", "4j", 0, 0.0684, 0.5], ["Sn", "4j", 0, 0.2932, 0.5]], "relaxed_in": "r²SCAN", "starting_structure": "a calculated one, made by putting other elements into a structure from the Materials Project or the Crystallography Open Database and relaxing it with the learned potential PET-OMat"}, "ground_state": {"method": "r²SCAN", "program": "dft", "energy_above_hull_meV_per_atom": 0, "magnetic_order": "none"}, "notes_on_the_results": {"notes": ["The free electrons' plasma energy is 4.46 eV (5.5 along a, 2.5 along b and 4.8 along c). The plasmon is given for light polarised along a, where the crystal conducts best. That polarisation's ε₁ first rises through zero at 2.54 eV, but with an ε₂ of 16 that is too damped to count as a plasmon. The lowest zero that is sharp, or has little loss, is the plasmon at 14.07 eV.", "For light polarised along a, the ε₂ of the transitions between bands is already over 1 at 0.3 eV, the lowest energy that is looked at, so no onset is given. A clear window, in which it stays under 1 just above the plasmon, is looked for only where the plasmon lies under 5 eV.", "At 633 nm, by axis, ε is −8.0 + 22i along a, 2.4 + 28i along b and −6.9 + 20i along c. Depending on the polarisation, it reflects 63% along a, 58% along b and 61% along c, a contrast of 5 points.", "The absorption of a small sphere of it in water has no strong, clear peak between 0.5 and 5 eV, but rises to 69 μm² per μm³ by 5 eV. The sphere's plasmon needs ε₁ near −3.5 and a small ε₂.", "From 0.3 eV, the lowest energy that is looked at, to 2.23 eV, ε₁ is negative for one polarisation and positive for another, and that is the widest of several such stretches. But to count as hyperbolic it has to be larger in size than ε₂ in both, and no such range is 0.05 eV wide. Within that stretch it comes nearest at 0.70 eV, where ε is −44 + 52i along a, 17 + 50i along b and −30 + 66i along c."]}, "run_times": {"this_property": ["r²SCAN single point with independent-particle optics (9 atoms, 280 k-points, 139 bands, k·p interpolation between the k-points): 3.0 min on 4 vCPUs (AMD EPYC)."]}}